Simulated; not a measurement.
{"formula": "SrScRh2", "space_group": "P4/mmm", "property": "Bader charges", "method": {"name": "r²SCAN, with Bader's analysis of the density", "program": "our DFT code", "known_error": "In our tests on over 100 crystals, our DFT code's and VASP's mean charges of an element differed by 0.01 e in the median, and by about 0.3 e at most, in perchlorates, where our DFT code's match a calculation with all the electrons."}, "notes": ["A Bader charge is not an oxidation state: in a salt it's usually smaller, and in an alloy it also counts how the atoms share the space.", "Our own script averages the atoms' charges, and gives any maximum of the density on a bond between two like atoms of a non-metal or metalloid to those atoms.", "Electrons between the atoms, as in an electride, count as an atom's unless the density has a maximum there."], "values": {"mean_charges_e": {"Sr": 1.19, "Sc": 1.57, "Rh": -1.38}, "mean_basin_volumes_Å3": {"Sr": 17.4, "Sc": 10.3, "Rh": 25.2}}, "structure": {"cell": {"a": 3.294, "c": 7.201}, "sites": [["Sr", "1a", 0, 0, 0], ["Sc", "1b", 0, 0, 0.5], ["Rh", "2h", 0.5, 0.5, 0.295]], "relaxed_in": "r²SCAN", "starting_structure": "a calculated one from the Alexandria database"}, "ground_state": {"method": "r²SCAN", "program": "our DFT code", "energy_above_hull_meV_per_atom": 99, "magnetic_order": "none"}, "run_times": {"this_property": ["Our DFT code, r²SCAN single point with Bader charges (4 atoms, 2,700 k-points): 19 s on 4 vCPUs (Intel Xeon)."]}}